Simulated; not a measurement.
{"formula": "Sr2YAgS4", "space_group": "P2/m", "property": "elastic stiffness", "method": {"name": "r²SCAN, from the stresses under strains of about 1% with the atoms relaxed, at 0 K", "program": "dft", "known_error": "In our tests of r²SCAN on semiconductors and insulators without moments, the bulk modulus was typically 6% from the measured one (167 crystals), and the shear modulus 4%, mostly too high (57)."}, "notes": ["The constants are the independent ones, in Voigt's notation, with x along a and y in the plane of a and b.", "The first three moduli are a polycrystal's, as Hill's means of Reuss's and Voigt's bounds, and they give the sound speeds and the Debye temperature. The hydrostatic bulk modulus is a single crystal's, in the limit of zero pressure. The minimum conductivity is Cahill's estimate of what vibrations alone would carry in the same solid fully disordered, at high temperature, and isn't the crystal's.", "An elastically stable crystal can still have unstable vibrations.", "The remaining notes are on the crystal's structure and ground state.", "r²SCAN puts Cu's and Ag's filled d levels too high, so such a compound's gap is typically 0.6 to 1.1 eV too narrow, and can close."], "structure": {"cell": {"a": 7.058, "b": 4.121, "c": 7.118, "beta": 109.71}, "sites": [["Ag", "1a", 0, 0, 0], ["Sr", "1e", 0.5, 0.5, 0], ["Sr", "1g", 0.5, 0, 0.5], ["Y", "1f", 0, 0.5, 0.5], ["S", "2m", 0.2318, 0, 0.7334], ["S", "2n", 0.2303, 0.5, 0.2542]], "relaxed_in": "r²SCAN", "starting_structure": "a calculated one from the Alexandria database"}, "values": {"bulk_modulus_GPa": 61.7, "shear_modulus_GPa": 29.4, "young_modulus_GPa": 76.0, "poisson_ratio": 0.29, "elastically_stable": true, "elastic_constants_GPa": {"C11": 108, "C12": 37.9, "C13": 43.4, "C22": 109, "C23": 41.5, "C33": 92.7, "C44": 24.1, "C55": 29.1, "C66": 34.8, "C15": -6.2, "C25": 2.1, "C35": 2.2, "C46": 5.6}, "density_g_per_cm3": 4.26, "hydrostatic_bulk_modulus_GPa": 61.6, "bulk_modulus_bounds_GPa": [61.6, 61.7], "shear_modulus_bounds_GPa": [28.6, 30.1], "universal_anisotropy_index": 0.25, "bulk_over_shear_modulus": 2.1, "young_moduli_along_x_y_z_GPa": [82.2, 86.4, 67.6], "linear_compressibilities_along_x_y_z_per_TPa": [5.0, 5.08, 6.17], "longitudinal_sound_speed_km_per_s": 4.86, "transverse_sound_speed_km_per_s": 2.62, "mean_sound_speed_km_per_s": 2.93, "debye_temperature_K": 301, "minimum_lattice_thermal_conductivity_W_per_m_K": 0.67}, "ground_state": {"method": "r²SCAN", "program": "dft", "energy_above_hull_meV_per_atom": 80, "magnetic_order": "none"}, "run_times": {"this_property": ["r²SCAN relaxation in a fixed cell for the elastic constants, 9 runs (8 atoms, 96 k-points): from 7 s to 12 s (both of those: 3 steps) on 16 vCPUs (AMD EPYC), summing to 80 s."]}}